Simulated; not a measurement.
{"molecule": "GaMe(NMe2)", "what": "The cross section and rate for the ionisation of (dimethylamido)(methyl)gallium by electrons, with its polarisability, in the gas", "formula": "C3H9GaN", "ligands": {"Me": "methyl", "NMe2": "dimethylamido"}, "about": "Each species is calculated as one molecule in vacuum, in its lowest form found. Molecules are chosen to fill series, and some have never been made.", "series": ["The ions of MMe(NMe2), in the gas", "The ions of Ga(NMe2)X, in the gas", "The ions of GaMeX, in the gas", "The ions of GaMeₙ(NMe2), in the gas", "The ions of GaMe₂₋ₙ(NMe2)ₙ, in the gas", "The ions of GaMe(NMe2)ₙ, in the gas"], "method": {"structure": "The lowest form found of the neutral, a doublet, from starts that the learned potential OrbMol-v2 proposed. It was relaxed in ωB97X-D3(BJ), in PySCF.", "cross_section": "The binary-encounter-Bethe (BEB) model of Kim and Rudd (Phys. Rev. A 50, 3954), a formula with no fitted constant, on the binding and kinetic energies of Hartree–Fock orbitals from PySCF 2.15.1. Those are in def2-TZVP. The level with the largest share (99%) of the orbital that ωB97X-D3(BJ)'s ion lacks is moved to ωB97M-V's vertical ionisation energy, as is any that lies above that, and the others keep Hartree–Fock's energies, which are often too deep. The rates depend strongly on those levels, so they're rougher than the peak. It's the total over all the ions that a collision gives, but leaves out excitation followed by autoionisation. Orbitals of like energies are listed together. Atoms beyond Ne have that basis uncontracted, and SBKJC core potentials, after Huo and Kim (Chem. Phys. Lett. 319, 576). Ionisation from those cores is left out.", "on_G₀W₀'s_levels": "The same sum, on ωB97X-D3(BJ)'s orbitals in that basis, with their binding energies from PySCF's G₀W₀ (density-fitted, by analytic continuation), and with no level moved. Each estimates a band of the photoelectron spectrum, without spin–orbit coupling, though beyond about 20 eV a real band often breaks up into satellites. Levels that DFT puts deeper than 40 eV only keep DFT's energies, and are marked so. A level's make-up is Löwdin's, in the free atoms' orbitals. Each spin has levels of its own, which only roughly stand for the ion's multiplets.", "dipole_and_polarisability": "ωB97M-V without its VV10 term, in PySCF, with all electrons in x2c-TZVPPall and diffuse functions. The polarisability is the electronic part alone, from the dipole in small static fields."}, "checks_against_measurements": ["On 13 measured peak cross sections of main-group molecules (etchants, CO2 and halides of Si, Ga, Ge and Sn), BEB on Hartree–Fock's levels is off by a mean of 1.54 Å² (20.6%), and it misses the limits that were set beforehand (20% in values, 50% in their differences, and 85% of those with the right sign). Its mean signed error is -9.8%, and its largest is 3.71 Å². Its differences between related molecules are 38% off, and 10 of the 11 that are clearly not zero have the right sign. On those 13, BEB on G₀W₀'s levels is off by 22.7%, and misses the limits too. On 7 more (alcohols, oxides of nitrogen and C2H2), which are too few to judge, the two are off by 12.5% and 20.6%, or 16.1% and 19.5% with a rough value for SiMe4.", "The rates, and the cross sections away from the peak, aren't checked.", "On 240 measured photoelectron bands up to 20 eV, of 50 small closed-shell molecules with no metal (matched in order), G₀W₀ is off by a mean of 0.24 eV (1.6%) and at most 1.0 eV, which passes the limit of 3% that was set beforehand. On 58 measured first bands of closed shells, many with heavy atoms, G₀W₀ is off by a mean of 0.15 eV (1.3%) and at most 0.5 eV, which passes the limit of 3% that was set beforehand. Radicals' aren't checked.", "On 16 measured polarisabilities (of hydrides, halides, three metallocenes and OsO4), ωB97M-V is off by a mean of 0.31 Å³ (3.6%), which passes the limit of 6% that was set beforehand, as do its trends. It had no case like this one, so this counts as unchecked."], "vertical_ionisation_energy_eV": {"ωB97M-V": 7.3, "PBE0-D3(BJ)": 7.3, "r²SCAN-D4": 7.38, "B2GP-PLYP-D3(BJ)": 7.24, "CCSD(T)": 7.28}, "Hartree–Fock_orbitals_[binding_eV,kinetic_eV,electrons]": [[7.9, 25.3, 1, "moved to the ionisation energy"], [9.1, 40.7, 2], [10.9, 37.2, 1], [11.7, 40.3, 1], [13.6, 33.1, 3], [14.3, 27.5, 3], [14.8, 26.2, 4], [16.0, 34.5, 2], [16.5, 26.4, 2], [17.3, 29.7, 2], [22.3, 42.6, 2], [24.9, 37.6, 2], [25.6, 36.9, 2], [30.9, 246.9, 2], [31.3, 349.6, 8], [32.4, 149.0, 2], [122.5, 166.7, 6], [178.5, 88.6, 2], [305.6, 436.0, 6], [422.5, 601.9, 2]], "BEB_cross_section_Å²": {"8 eV": 0.114, "10 eV": 0.564, "12 eV": 1.2, "15 eV": 2.38, "20 eV": 5.38, "30 eV": 9.66, "50 eV": 13.2, "70 eV": 13.9, "100 eV": 13.6, "200 eV": 10.9, "500 eV": 6.56, "1000 eV": 4.06}, "its_peak": {"eV": 74, "Å²": 14.0}, "BEB_rate_coefficient_for_Maxwellian_electrons_m³_per_s": {"kT = 2 eV": {"value": 6.9e-16, "with_the_methods'_highest_and_lowest_ionisation_energies": [6.7e-16, 7.1e-16]}, "kT = 3 eV": {"value": 4e-15, "with_the_methods'_highest_and_lowest_ionisation_energies": [3.9e-15, 4.1e-15]}, "kT = 5 eV": {"value": 2.1e-14, "with_the_methods'_highest_and_lowest_ionisation_energies": [2.1e-14, 2.2e-14]}, "kT = 10 eV": {"value": 1e-13, "with_the_methods'_highest_and_lowest_ionisation_energies": [1e-13, 1e-13]}}, "on_G₀W₀'s_levels": {"G₀W₀_levels_[binding_eV,kinetic_eV,electrons,make-up]": [[7.4, 28.7, 1, "44% Ga 4p, 27% Ga 4s"], [8.3, 42.0, 2, "68% N 2p"], [10.4, 42.3, 1, "46% C 2p, 23% N 2p"], [10.9, 44.3, 1, "44% C 2p, 27% N 2p"], [12.8, 30.5, 1, "43% C 2p, 24% Ga 4s"], [12.9, 34.0, 2, "53% C 2p, 34% H 1s"], [13.3, 28.6, 1, "48% C 2p, 24% Ga 4s"], [13.7, 27.9, 3, "59% C 2p, 38% H 1s"], [14.0, 27.0, 3, "57% C 2p, 37% H 1s"], [14.9, 36.3, 2, "48% C 2p, 28% N 2p"], [15.3, 26.8, 2, "52% C 2p, 26% H 1s"], [16.0, 31.0, 2, "40% C 2p, 26% N 2p"], [19.9, 48.5, 2, "30% H 1s, 22% C 2s"], [21.9, 51.3, 2, "48% C 2s, 36% H 1s"], [22.7, 40.2, 2, "47% C 2s, 32% H 1s"], [25.5, 344.5, 10, "97% Ga 3d"], [27.3, 58.3, 2, "43% N 2s, 24% C 2s"], [104.6, 165.6, 6, "100% Ga 3p", "DFT's"], [155.4, 87.9, 2, "99% Ga 3s", "DFT's"], [279.7, 435.5, 6, "99% C 1s", "DFT's"], [391.5, 601.4, 2, "100% N 1s", "DFT's"]], "BEB_cross_section_Å²": {"8 eV": 0.0792, "10 eV": 0.67, "12 eV": 1.4, "15 eV": 2.9, "20 eV": 6.32, "30 eV": 11.0, "50 eV": 14.8, "70 eV": 15.5, "100 eV": 15.1, "200 eV": 12.1, "500 eV": 7.26, "1000 eV": 4.5}, "its_peak": {"eV": 72, "Å²": 15.5}, "BEB_rate_coefficient_for_Maxwellian_electrons_m³_per_s": {"kT = 2 eV": 8e-16, "kT = 3 eV": 4.7e-15, "kT = 5 eV": 2.5e-14, "kT = 10 eV": 1.2e-13}, "agreement": "Its first level, at 7.44 eV, is 2% above ωB97M-V's vertical ionisation energy. Its peak is 11% above that on Hartree–Fock's levels, and its rate at kT = 3 eV is 17% above theirs."}, "in_ωB97M-V": {"dipole_moment_D": 0.41, "mean_polarisability_Å³": 12.9}, "atoms_in_ωB97X-D3(BJ)_Å": "Ga 0.000 0.000 0.000; C -1.423 0.605 1.260; H -1.050 0.524 2.294; H -1.663 1.661 1.056; H -2.339 0.007 1.164; C 1.830 2.018 0.966; N 1.597 0.912 0.059; C 2.740 0.613 -0.777; H 0.939 2.213 1.582; H 2.675 1.812 1.653; H 2.072 2.952 0.420; H 3.629 0.340 -0.174; H 3.026 1.479 -1.406; H 2.518 -0.231 -1.449", "run_times": ["ωB97X-D3(BJ) relaxations of a neutral species, with its vibrations, and its single points in four functionals and with spin–orbit coupling, and its ions at that structure, its Hartree–Fock orbitals and its dipole in small fields, in PySCF (14 atoms): 756 s on 4 vCPUs (AMD EPYC).", "ωB97X-D3(BJ) single points of a neutral and its cation, with the neutral's Hartree–Fock orbitals and G0W0 levels, in PySCF (14 atoms): 149 s on 4 vCPUs (AMD EPYC)."]}